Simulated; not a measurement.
{"material": "amorphous Tb₀.₈Sr₀.₂O₁.₄ on 4H-SiC", "family": "amorphous insulators on GaN and silicon carbide", "design": {"channel": "4H-SiC", "host": "Tb", "guest": "Sr", "share": 0.2, "nitrogen": 0}, "what": "one cell of amorphous Tb₀.₈Sr₀.₂O₁.₄", "formula": "Sr8Tb32O56", "method": "Quenched from the melt with the learned potential PET-MAD, which also gave the vibrations, and relaxed with its cell in r²SCAN (our DFT code). The gap with vibrations is from one snapshot, so its difference from the gap at rest is noisy. A gap is at Γ. It passes over one filled level for every 20 anions, and up to as many empty ones that are spread over fewer than ten atoms. The optical permittivity is from r²SCAN in VASP.", "check_against_measurements": {"summary": "Barriers for holes were compared with 18 photoemission values from three groups, mostly of simple oxides on GaN. A change of insulator within one group's values was 0.63 eV off, against 1.03 eV for predicting no change, but among the metal oxides alone it was hardly better than predicting no change. Barriers for electrons failed the same check (1.6 eV off, no better than no change), and oxynitrides, the interface's own dipole and the other properties are unchecked.", "properties": {"barrier for holes": {"bar": "missed, with an error in a change of 0.63 eV, where 0.5 was allowed and predicting no change gives 1.03", "least_change_taken_as_resolved": "0.65 eV"}}, "failed": {"barrier for electrons": "an error in a change of 1.63 eV, against a bar of 0.50 and 1.60 for predicting no change"}}, "known_limit": "Against 12 measured cases on GaN and SiC, ten of this method's conduction edges were within about 0.8 eV, as often high as low. MgO's was about 3 eV too low, and that of an oxide of Al and Ti 1.5 eV too high. So a change in the barrier for electrons between insulators was no better than predicting none. Where our DFT code holds a lanthanide's 4f shell in the core, it uses pslibrary's PAW files with an added f projector. That projector was set by agreement with VASP, so a repeat in VASP isn't wholly independent.", "caveats": ["The learned potential treated Tb as Y. DFT has Tb with its 4f shell in the core, so the edges leave out any 4f levels.", "By our own rule, a cell is partly crystallised if its cations' strongest Bragg peak is over half a perfect crystal's. Glassy ones have 0.15 to 0.4 of it, and some lie between.", "The hybrid's gaps of these glasses can miss those of real films by about 2 eV either way. Silica's is 9.9 eV against a measured 8.9 (Afanas'ev and Stesmans, 2000), and MgO's barriers on GaN are 2.3 eV for holes and 0.1 for electrons, against a measured 1.2 and 2.8 (Supardan and colleagues, 2019)."], "quench_ps": 13.8, "partly_crystallised": false, "density_g_cm3": 6.906, "optical_permittivity_zz": 3.634, "gap_ev": {"r2scan": 3.268, "hse06": 4.233, "dielectric_dependent_pbe0": 5.184, "dielectric_dependent_pbe0_with_vibrations": 5.176}, "cations": {"Sr": {"anions_around": 5.625, "median_bond_angstrom": 2.537}, "Tb": {"anions_around": 5.969, "median_bond_angstrom": 2.277}}, "largest_force_left_ev_angstrom": 0.035, "structure_from_learned_potential": {"lattice_angstrom": [[11.684, 0.0, 0.0], [0.0, 11.684, 0.0], [0.0, 0.0, 11.684]], "sites_fractional": [["O", 0.3671, 0.0979, 0.6021], ["O", 0.4395, 0.458, 0.1951], ["Sr", 0.797, 0.4152, 0.4552], ["Sr", 0.3436, 0.7216, 0.8262], ["O", 0.581, 0.2993, 0.6586], ["Tb", 0.1241, 0.6943, 0.0596], ["Tb", 0.142, 0.7069, 0.5846], ["O", 0.2124, 0.5687, 0.4634], ["Tb", 0.3888, 0.2614, 0.6942], ["Tb", 0.612, 0.6781, 0.5514], ["O", 0.2115, 0.8353, 0.9591], ["Tb", 0.368, 0.5541, 0.5733], ["O", 0.2045, 0.8503, 0.6937], ["Sr", 0.8638, 0.3684, 0.9627], ["Tb", 0.8127, 0.006, 0.2766], ["O", 0.0751, 0.7518, 0.4132], ["Tb", 0.1525, 0.3956, 0.4489], ["O", 0.6289, 0.3262, 0.3684], ["O", 0.7256, 0.8077, 0.6442], ["O", 0.7301, 0.5472, 0.6243], ["Tb", 0.791, 0.9731, 0.5739], ["O", 0.0513, 0.3579, 0.8505], ["Tb", 0.2518, 0.4483, 0.1475], ["Tb", 0.039, 0.2024, 0.7211], ["Tb", 0.346, 0.9074, 0.5863], ["O", 0.8638, 0.5844, 0.3636], ["Sr", 0.3336, 0.0278, 0.8507], ["O", 0.4486, 0.8744, 0.7331], ["O", 0.4527, 0.0059, 0.1814], ["O", 0.8454, 0.1866, 0.2851], ["Tb", 0.6683, 0.1868, 0.7912], ["O", 0.9727, 0.7504, 0.6435], ["Sr", 0.5546, 0.8897, 0.3169], ["Tb", 0.2569, 0.7082, 0.3303], ["Tb", 0.3547, 0.1644, 0.1823], ["Tb", 0.4847, 0.3322, 0.9753], ["O", 0.9485, 0.0312, 0.6657], ["Tb", 0.4463, 0.3723, 0.3645], ["O", 0.7199, 0.7511, 0.9069], ["O", 0.1522, 0.5936, 0.2151], ["Tb", 0.8746, 0.0808, 0.9392], ["Tb", 0.5941, 0.4647, 0.74], ["Tb", 0.6177, 0.8793, 0.8046], ["Tb", 0.1449, 0.23, 0.9723], ["O", 0.343, 0.3669, 0.5377], ["O", 0.498, 0.6219, 0.6951], ["O", 0.6562, 0.3836, 0.8926], ["O", 0.9487, 0.8918, 0.9335], ["O", 0.2309, 0.9534, 0.4441], ["O", 0.1403, 0.1042, 0.288], ["O", 0.3566, 0.7402, 0.5025], ["O", 0.8585, 0.2142, 0.8118], ["O", 0.4121, 0.4197, 0.8086], ["O", 0.6978, 0.9193, 0.1527], ["Tb", 0.9544, 0.5185, 0.2179], ["Sr", 0.5785, 0.6035, 0.2541], ["O", 0.9046, 0.9216, 0.419], ["O", 0.006, 0.1407, 0.0653], ["Tb", 0.5925, 0.0466, 0.0469], ["O", 0.7041, 0.0155, 0.8939], ["O", 0.3052, 0.3069, 0.0353], ["O", 0.4924, 0.1762, 0.8713], ["O", 0.6855, 0.0153, 0.4161], ["Tb", 0.0795, 0.9245, 0.3361], ["Tb", 0.2191, 0.4484, 0.8344], ["O", 0.9933, 0.3851, 0.3561], ["O", 0.5293, 0.2218, 0.1215], ["O", 0.1167, 0.2414, 0.5522], ["O", 0.4822, 0.9093, 0.9601], ["O", 0.9525, 0.9179, 0.1766], ["O", 0.5092, 0.5434, 0.4442], ["O", 0.7529, 0.174, 0.0483], ["O", 0.224, 0.5832, 0.7074], ["O", 0.0696, 0.37, 0.1096], ["O", 0.247, 0.3312, 0.3026], ["Tb", 0.2489, 0.1389, 0.4498], ["Tb", 0.0949, 0.9691, 0.0565], ["O", 0.6833, 0.7436, 0.3948], ["O", 0.1845, 0.8387, 0.1924], ["O", 0.2343, 0.5652, 0.9795], ["Tb", 0.0404, 0.9094, 0.7643], ["O", 0.2352, 0.2451, 0.7956], ["Tb", 0.8268, 0.8057, 0.0491], ["Tb", 0.8815, 0.7369, 0.4545], ["Tb", 0.3587, 0.8747, 0.0986], ["Sr", 0.5698, 0.1571, 0.4976], ["O", 0.6553, 0.0542, 0.665], ["O", 0.2561, 0.0667, 0.0485], ["O", 0.9418, 0.6551, 0.0715], ["O", 0.7993, 0.4286, 0.1573], ["Sr", 0.8317, 0.6675, 0.7624], ["O", 0.4105, 0.1787, 0.3632], ["O", 0.4183, 0.7465, 0.2277], ["Tb", 0.0192, 0.2365, 0.2368], ["Tb", 0.7042, 0.2791, 0.2002], ["O", 0.0869, 0.0711, 0.8578]]}, "structure_after_r2scan": {"lattice_angstrom": [[11.238, -0.128, 0.112], [-0.128, 12.196, 0.145], [0.112, 0.145, 11.728]], "sites_fractional": [["O", 0.3723, 0.0955, 0.5864], ["O", 0.3776, 0.5112, 0.2752], ["Sr", 0.785, 0.4136, 0.4522], ["Sr", 0.3581, 0.7378, 0.8304], ["O", 0.5996, 0.297, 0.6229], ["Tb", 0.1198, 0.7062, 0.071], ["Tb", 0.1494, 0.7154, 0.5936], ["O", 0.2082, 0.5617, 0.4904], ["Tb", 0.3873, 0.2523, 0.682], ["Tb", 0.5652, 0.7228, 0.5788], ["O", 0.2144, 0.8534, 0.9745], ["Tb", 0.36, 0.5306, 0.6038], ["O", 0.2229, 0.863, 0.7127], ["Sr", 0.8762, 0.3874, 0.9331], ["Tb", 0.8181, 0.01, 0.2619], ["O", 0.0667, 0.7305, 0.4248], ["Tb", 0.1376, 0.3973, 0.4493], ["O", 0.6217, 0.3438, 0.3432], ["O", 0.7329, 0.8138, 0.6412], ["O", 0.7668, 0.5606, 0.6069], ["Tb", 0.8059, 0.9676, 0.5603], ["O", 0.0711, 0.3672, 0.8402], ["Tb", 0.2413, 0.4547, 0.1492], ["Tb", 0.0443, 0.1946, 0.7192], ["Tb", 0.3458, 0.9165, 0.5806], ["O", 0.8191, 0.5816, 0.3344], ["Sr", 0.3229, 0.03, 0.8523], ["O", 0.4828, 0.8503, 0.6921], ["O", 0.441, 0.9947, 0.1842], ["O", 0.8501, 0.1877, 0.3016], ["Tb", 0.6803, 0.1912, 0.7655], ["O", 0.9878, 0.7597, 0.6806], ["Sr", 0.5555, 0.8797, 0.3206], ["Tb", 0.2743, 0.6693, 0.3313], ["Tb", 0.3537, 0.1511, 0.1893], ["Tb", 0.4923, 0.3227, 0.9416], ["O", 0.9549, 0.0299, 0.6701], ["Tb", 0.434, 0.3735, 0.3824], ["O", 0.7221, 0.7799, 0.9034], ["O", 0.1333, 0.5873, 0.2172], ["Tb", 0.8794, 0.0831, 0.9483], ["Tb", 0.6124, 0.4658, 0.6922], ["Tb", 0.6312, 0.9024, 0.7981], ["Tb", 0.1499, 0.2382, 0.9654], ["O", 0.3216, 0.3598, 0.5393], ["O", 0.5081, 0.615, 0.7191], ["O", 0.6646, 0.3794, 0.8541], ["O", 0.9459, 0.9052, 0.9478], ["O", 0.1971, 0.9584, 0.4718], ["O", 0.1568, 0.0895, 0.2703], ["O", 0.3667, 0.7464, 0.5019], ["O", 0.8698, 0.2193, 0.8209], ["O", 0.4058, 0.415, 0.7708], ["O", 0.6898, 0.9055, 0.1558], ["Tb", 0.9381, 0.5127, 0.2047], ["Sr", 0.5927, 0.5948, 0.2994], ["O", 0.8939, 0.8924, 0.4104], ["O", 0.0098, 0.1493, 0.0751], ["Tb", 0.5919, 0.038, 0.051], ["O", 0.6976, 0.046, 0.8899], ["O", 0.3079, 0.3556, 0.0025], ["O", 0.4905, 0.1825, 0.8385], ["O", 0.6868, 0.0103, 0.4047], ["Tb", 0.08, 0.8924, 0.3415], ["Tb", 0.2312, 0.4701, 0.8548], ["O", 0.9766, 0.3945, 0.3502], ["O", 0.5283, 0.2189, 0.1], ["O", 0.0959, 0.2377, 0.5382], ["O", 0.481, 0.9094, 0.944], ["O", 0.9623, 0.9084, 0.1786], ["O", 0.5221, 0.5212, 0.496], ["O", 0.7601, 0.1164, 0.1008], ["O", 0.2314, 0.6056, 0.7281], ["O", 0.068, 0.3727, 0.1044], ["O", 0.2224, 0.32, 0.3007], ["Tb", 0.2312, 0.1359, 0.448], ["Tb", 0.1052, 0.986, 0.0671], ["O", 0.6634, 0.7399, 0.4146], ["O", 0.203, 0.8157, 0.2085], ["O", 0.2425, 0.5908, 0.9924], ["Tb", 0.042, 0.9096, 0.7771], ["O", 0.2328, 0.2136, 0.7844], ["Tb", 0.8233, 0.8056, 0.0552], ["Tb", 0.8506, 0.7098, 0.4595], ["Tb", 0.3733, 0.8504, 0.1031], ["Sr", 0.5779, 0.1506, 0.4822], ["O", 0.6665, 0.0536, 0.6534], ["O", 0.2642, 0.1018, 0.0327], ["O", 0.9324, 0.6532, 0.0633], ["O", 0.8017, 0.4052, 0.1244], ["Sr", 0.8214, 0.6763, 0.7662], ["O", 0.4065, 0.187, 0.3641], ["O", 0.4399, 0.7352, 0.2291], ["Tb", 0.0298, 0.2402, 0.2404], ["Tb", 0.7089, 0.2671, 0.1966], ["O", 0.0793, 0.0726, 0.8721]]}, "run_times": ["r²SCAN and HSE06 on the channel's crystal in our DFT code (8 atoms): 8 s on 16 vCPUs (Intel Xeon).", "melt, quench and vibrations of the glass with PET-MAD, 6 runs (96 atoms): 1,608 to 1,834 s each on 4 vCPUs (AMD EPYC).", "r²SCAN relaxation of the glass in our DFT code, 6 runs (96 atoms): 208 to 1,047 s each on 16 vCPUs (Intel Xeon).", "levels of the glass in our DFT code, once with HSE06 and twice with dielectric-dependent PBE0, 6 runs (96 atoms): 260 to 609 s each on 16 vCPUs (Intel Xeon).", "melt and quench of the insulator on the channel with PET-MAD, 10 runs (276 atoms): 628 to 2,220 s each on 16 vCPUs (AMD EPYC, Intel Xeon).", "r²SCAN relaxation of the stack in our DFT code, 10 runs (372 atoms): 329 to 568 s each on 16 vCPUs (Intel Xeon)."]}